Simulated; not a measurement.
{"formula": "V6WMo5", "space_group": "Immm", "property": "optical response and colour of a metal", "method": {"name": "r²SCAN", "program": "dft", "known_error": "In our tests on 21 metals, its reflectance near 633 nm missed the measured one by 4 percentage points in the median, but by 19 to 28 in copper, TiN and AuAl₂, and in an earlier test by 38 in VN."}, "notes": ["The spectrum is that of independent particles, without local fields or spin–orbit coupling. The free electrons' damping isn't calculated, but taken as 0.1 eV. The transitions between bands are smeared by 0.1 eV, and their lifetimes, which would smooth peaks and dips, are left out.", "A reflectance is a flat surface's at normal incidence, and the colour is that of its mirror reflection in daylight. They and ε are means over polarisations. The film is free-standing and has that mean ε, and the sunlight is AM1.5G. The sphere is far smaller than the wavelength, and a value for a range is a mean over photon energy. The dip is the lowest clear local minimum from 390 to 750 nm, and its place is only rough.", "The lowest plasmon is taken as the first energy at which ε₁ rises through zero with an ε₂ under 2, or under 5 if that zero is sharp. The strongest peak of energy loss can lie far higher. Over 8 eV ε₁ often grazes zero, so the plasmon can be many eV wide, and another zero could have counted. Its energy hasn't been tested against measurement."], "structure": {"cell": {"a": 4.324, "b": 6.126, "c": 12.966}, "sites": [["V", "4g", 0, 0.2512, 0], ["V", "8l", 0, 0.2494, 0.3329], ["W", "2b", 0, 0.5, 0.5], ["Mo", "2c", 0.5, 0.5, 0], ["Mo", "4i", 0, 0, 0.1658], ["Mo", "4j", 0.5, 0, 0.3331]], "relaxed_in": "r²SCAN", "starting_structure": "a calculated one from the Alexandria database"}, "values": {"unscreened_plasma_energy_of_free_electrons_eV": 7.46, "least_unscreened_plasma_energy_over_polarisations_eV": 7.18, "polarisation_of_plasmon_and_onset": "none, as they are those of the mean ε", "lowest_plasmon_eV": 11.29, "interband_onset_eV": null, "reflectance_percent": {"450 nm": 56, "550 nm": 59, "633 nm": 59, "650 nm": 59}, "permittivity_at_633_nm": {"ε1": -0.5, "ε2": 27}, "dip_in_reflectance": {"wavelength_nm": 420, "reflectance_percent": 54}, "interband_ε2": {"0.5 eV": 55, "0.75 eV": 34, "1 eV": 29, "1.25 eV": 27, "1.5 eV": 28, "2 eV": 27, "3 eV": 22, "5 eV": 17}, "plasmonic_quality_−ε1/ε2_at_633_nm": 0.02, "colour_CIELAB": {"L*": 81, "a*": -2, "b*": 2, "C*": 3}, "sunlight_absorbed_by_an_opaque_piece_percent": 33, "daylight_through_a_10_nm_film_percent": 15, "width_of_hyperbolic_range_eV": 0.0, "absorption_of_a_small_sphere_in_water_um2_per_um3": {"400 to 700 nm": 10, "700 to 1350 nm": 4.2}, "mean_interband_ε2_from_800_to_2500_nm": 32}, "ground_state": {"method": "r²SCAN", "program": "dft", "energy_above_hull_meV_per_atom": 2, "magnetic_order": "none"}, "notes_on_the_results": {"notes": ["The free electrons' plasma energy is 7.46 eV (7.2 along a, 7.7 along b and 7.4 along c). The mean ε₁ first rises through zero at 2.01 eV, but with an ε₂ of 27 that is too damped to count as a plasmon. The lowest zero that is sharp, or has little loss, is the plasmon at 11.29 eV.", "The mean ε₂ of the transitions between bands is already over 1 at 0.3 eV, the lowest energy that is looked at, so no onset is given. A clear window, in which it stays under 1 just above the plasmon, is looked for only where the plasmon lies under 5 eV.", "The absorption of a small sphere of it in water has no strong, clear peak between 0.5 and 5 eV, but rises to 23 μm² per μm³ by 5 eV. The sphere's plasmon needs ε₁ near −3.5 and a small ε₂."]}, "run_times": {"this_property": ["r²SCAN single point with independent-particle optics (12 atoms, 360 k-points, 180-point k-mesh for the optics, 198 bands, k·p interpolation between the k-points): 5.1 min on 4 vCPUs (AMD EPYC)."]}}